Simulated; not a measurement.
{"formula": "Ba6Si2HBr3", "space_group": "C2/m", "property": "effective masses", "method": {"name": "r²SCAN+rVV10 without spin–orbit coupling or phonons, as the bare bands' conductivity masses, averaged over each edge's carriers at 300 K", "program": "The DFT code and BoltzTraP2 26.3.1"}, "notes": ["A carrier's mass is the harmonic mean over directions.", "The distance to the next band is the least at one k-point, among the states within 0.1 eV of the edge.", "Coordinates of k are in the reciprocal axes of the conventional cell."], "caution": "Some of these results are doubtful; see the notes after them.", "structure": {"cell": {"a": 8.115, "b": 14.056, "c": 8.329, "beta": 108.82}, "sites": [["Ba", "4i", 0.2635, 0, 0.781], ["Ba", "8j", 0.2427, 0.1687, 0.2223], ["Si", "4g", 0, 0.3329, 0], ["H", "2a", 0, 0, 0], ["Br", "2d", 0, 0.5, 0.5], ["Br", "4h", 0, 0.1645, 0.5]], "relaxed_in": "r²SCAN+rVV10", "starting_structure": "a calculated one from the Alexandria database"}, "values": {"electron_mass_mₑ": 0.5, "electron_masses_by_direction_mₑ": {"at 13° from a": 0.47, "at 13° from the normal to the ab plane": 0.49, "along b": 0.53}, "electron_density_of_states_mass_mₑ": 1.1, "effective_density_of_conduction_states_at_300_K_per_cm3": 2.9e+19, "conduction_bottom_at": "zone-boundary point k = (0, 1, 0)", "distance_to_the_next_conduction_band_eV": 0.37, "hole_mass_mₑ": 1.3, "hole_masses_by_direction_mₑ": {"at 5° from a": 0.88, "along b": 1.0, "at 5° from the normal to the ab plane": 11}, "hole_density_of_states_mass_mₑ": 2.4, "effective_density_of_valence_states_at_300_K_per_cm3": 9.1e+19, "valence_top_at": "near k = (0.65, 0, −0.36)", "distance_to_the_next_valence_band_eV": 0.23}, "ground_state": {"method": "r²SCAN+rVV10", "program": "dft", "energy_above_hull_meV_per_atom": 74, "magnetic_order": "none"}, "notes_on_the_results": {"notes": ["The gap of these bands, 0.16 eV, is well under HSE06's with spin–orbit coupling, 0.45, so their edges may be other states than the real ones, or have other shapes.", "The remaining notes are on the crystal's structure and ground state.", "In r²SCAN+rVV10, a gap as narrow as this crystal's is often half the real one, or less."], "on_the_method": {"known_error": "These bands' gap is far from HSE06's, which our tests don't cover, and a light band's mass can then be off by a factor of two or more."}}, "run_times": {"this_property": ["r²SCAN+rVV10 single point with band energies, 6 runs (12 atoms, 63 k-points): from 14 s (bands at 39 k-points) to 24 s (bands at 8 k-points) on 16 vCPUs, summing to 1.8 min.", "r²SCAN+rVV10 single point with band energies (12 atoms, 63 k-points, bands at 1 k-point): 13 s on 4 vCPUs (AMD EPYC).", "BoltzTraP2, band interpolation and Boltzmann transport (12 atoms, 6 bands, 513 irreducible k-points): 20 s on 4 vCPUs (AMD EPYC).", "Together these used 31 vCPU-minutes."]}}